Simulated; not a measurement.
{"formula": "MnRhAs", "space_group": "P-62m", "property": "thermal expansion", "method": {"name": "the quasi-harmonic approximation to first order (Grüneisen's relation), by finite displacements in r²SCAN", "program": "The DFT code for the forces and stresses, with our own scripts for the phonons and their sums", "known_error": "In our test of r²SCAN on 24 metals, mostly elements, the mean coefficient near 300 K was typically 10% from the measured one, and nine in ten were within 27%, while along an axis r²SCAN and PBEsol differed by up to 7 × 10⁻⁶/K in seven metals, and by 17 in a layered one."}, "notes": ["The phonons are frozen waves at 4 special wavevectors, in supercells of up to 108 atoms, with the crystal pulled and pushed by up to 0.8%.", "The modes and the stiffness are kept as at 0 K, so above 300 K a real crystal's coefficient usually rises further than these do.", "The full quasi-harmonic approximation, which lets the crystal soften as it swells, is no surer than the first order. Here the full approximation takes each frequency as a straight line in the strain. In our test on seven cubic crystals, a fifth to a third of its rise over the first-order value came from that simplification.", "The listed modes are at the volume of 0 K, and their Grüneisen parameters are for pressure from all sides. A single mode's is less sure than a group's, above all at a low frequency.", "In a metal the axes are much less sure than their mean.", "Left out are defects, melting and other changes of phase, and any anharmonicity beyond the modes' shift with strain.", "The spins are held in their order of 0 K at every temperature, so the change of volume as that order is lost, as in Invar, is left out too, as is their heat capacity.", "Heat's excitation of an ion's low-lying d or f levels isn't calculated, so where such levels are unequally filled the axes can be far off.", "In our test of r²SCAN on magnetic metals, the mean coefficient was 1% too high for Fe, 18% too high for Co, 19% too low for Ni (against values from memory), and 2.4 times the measured one for Cr, which is near its Néel point.", "A mean coefficient is over the directions, and at one temperature unless a range is named. The bulk moduli are Reuss's bound. Those at 0 and 300 K are the static lattice's at those temperatures' volumes, so they have only the softening that comes from swelling. The modes are grouped by frequency, and their Grüneisen parameters are weighted by heat capacity. Those, the thermal pressures and any compliances are at the volume of 0 K with zero-point motion, and the mean coefficient is the thermal pressure over three times the modulus there.", "Wavevectors q are in the reciprocal axes of the conventional cell.", "The remaining notes are on the crystal's structure and ground state.", "r²SCAN can give a metal moments that are too large, or that the real one lacks, and can choose the wrong order.", "r²SCAN's large moments on Mn made several metals' volumes over 5% too large in our tests."], "caution": "Some of these results are doubtful; see the notes after them.", "values": {"mean_linear_expansion_at_300_K_1e-6_per_K": 13.6, "expansion_by_axis_at_300_K_1e-6_per_K": {"a": 11.9, "b": 11.9, "c": 17.1}, "thermal_pressure_by_axis_at_300_K_MPa_per_K": {"a": 5.8, "b": 5.8, "c": 5.8}, "compliances_at_0_K_per_TPa": {"S11 + S12": 4.1, "S13": -2.1, "S33": 7.21}, "mean_linear_expansion_by_temperature_1e-6_per_K": {"100 K": 9.6, "200 K": 12.8, "300 K": 13.6, "400 K": 13.9, "500 K": 14.1, "700 K": 14.3, "1000 K": 14.5, "1300 K": null}, "mean_linear_expansion_from_300_to_1000_K_1e-6_per_K": 14.2, "fully_quasi_harmonic_expansion_at_300_K_1e-6_per_K": 14.9, "electrons_part_of_expansion_1e-6_per_K": 0.1, "mean_gruneisen_parameter_at_300_K": 2.2, "mean_frequency_by_third_of_the_modes_cm-1": {"lowest": 89, "middle": 149, "highest": 230}, "gruneisen_parameter_by_third_of_the_modes": {"lowest": 2.2, "middle": 2.4, "highest": 2.1}, "part_of_mean_expansion_by_third_of_the_modes_1e-6_per_K": {"lowest": 4.6, "middle": 4.9, "highest": 4.0}, "thermal_pressure_at_300_K_MPa_per_K": 5.8, "zero_point_swelling_percent_of_volume": 0.47, "volume_at_300_K_Å3_per_atom": 15.21, "density_at_300_K_g_per_cm3": 8.47, "static_bulk_modulus_GPa": 145, "bulk_modulus_at_0_K_GPa": 142, "bulk_modulus_at_300_K_GPa": 137, "heat_capacity_at_constant_pressure_at_300_K_J_per_K_mol_atoms": 24.6, "specific_heat_at_300_K_J_per_g_K": 0.317, "electrons_part_of_heat_capacity_J_per_K_mol_atoms": 0.3, "calculated_wavevectors": [{"at": "q = (0, 0, 1/6)", "percent_of_zone": 16.7, "modes_as_cm-1_and_gruneisen_parameter": [[33, 3.5], [33, 3.5], [69, 1.8], [87, 3.9], [87, 3.9], [108, 2.4], [109, 2.6], [109, 2.6], [110, 0.9], [126, 2.1], [126, 2.1], [137, 2.5], [147, 2.4], [147, 2.4], [148, 2.4], [160, 2.1], [160, 2.1], [165, 2.0], [183, 2.23], [205, 2.17], [220, 1.95], [220, 1.95], [243, 2.02], [243, 2.02], [252, 2.12], [252, 2.12], [266, 2.3]]}, {"at": "q = (1/2, 0, 1/6)", "percent_of_zone": 50.0, "modes_as_cm-1_and_gruneisen_parameter": [[65, 1.8], [71, 1.9], [72, 2.2], [78, 1.3], [88, 3.9], [92, 2.1], [100, 1.7], [103, 2.3], [122, 2.2], [126, 2.8], [129, 2.8], [140, 2.5], [145, 2.0], [145, 2.3], [153, 1.9], [155, 2.7], [162, 2.4], [177, 2.25], [183, 2.06], [187, 2.28], [216, 2.1], [218, 2.03], [240, 2.16], [246, 1.94], [249, 2.1], [251, 1.99], [266, 2.24]]}, {"at": "A", "percent_of_zone": 8.3, "modes_as_cm-1_and_gruneisen_parameter": [[67, 0.7], [68, 4.2], [68, 4.2], [71, 1.8], [71, 1.8], [119, 2.5], [119, 2.5], [125, 2.8], [131, 2.6], [131, 2.6], [137, 2.5], [137, 2.5], [140, 3.1], [147, 1.8], [149, 2.1], [162, 1.1], [162, 1.1], [174, 2.03], [194, 1.83], [200, 1.82], [215, 2.41], [215, 2.41], [235, 1.98], [235, 1.98], [260, 2.2], [260, 2.2], [286, 2.1]]}, {"at": "L", "percent_of_zone": 25.0, "modes_as_cm-1_and_gruneisen_parameter": [[66, 1.0], [67, 1.1], [81, 1.4], [86, 1.1], [93, 2.5], [98, 2.0], [111, 1.6], [117, 2.5], [122, 2.4], [122, 1.5], [135, 2.8], [139, 2.4], [143, 3.1], [143, 2.0], [159, 1.8], [167, 3.0], [172, 2.65], [183, 2.39], [186, 1.75], [193, 1.81], [213, 2.11], [214, 2.33], [238, 2.15], [241, 2.11], [255, 1.85], [257, 1.99], [283, 2.2]]}]}, "measured": ["Measured: bulk modulus 117.2 GPa (high-pressure X-ray diffraction).", "Measured: volume 15.02 Å³/atom (diffraction)."], "structure": {"cell": {"a": 6.473, "c": 3.723}, "sites": [["Mn", "3f", 0.4104, 0, 0], ["Rh", "3g", 0.7466, 0, 0.5], ["As", "1a", 0, 0, 0], ["As", "2d", "1/3", "2/3", 0.5]], "relaxed_in": "r²SCAN", "starting_structure": "a measured one from the Crystallography Open Database"}, "ground_state": {"method": "r²SCAN", "program": "dft", "energy_above_hull_meV_per_atom": 0, "magnetic_order": "antiferromagnetic"}, "notes_on_the_results": {"notes": ["As a check, a set that samples the zone more coarsely (one special wavevector, in a supercell of 36 atoms) gives a mean coefficient of 13.3 × 10⁻⁶/K and a mean Grüneisen parameter of 2.15, both at 300 K. Along an axis the two sets' coefficients differ by up to 1.0 × 10⁻⁶/K. Both sets were chosen from the lattice alone, since none of the learned potentials could guide the choice.", "By 1300 K its length along an axis has changed by over 1.7%, beyond which this first-order theory isn't trusted. At face value, and if the crystal stays solid, its mean coefficient is 14.6 × 10⁻⁶/K at 1300 K, which isn't counted as a result.", "In the coarser set of wavevectors, the Grüneisen parameters of the groups of modes differ by up to 0.22, and their mean frequencies by up to 1%.", "No mode at these wavevectors has a negative Grüneisen parameter.", "In DFT the crystal has no imaginary mode at the wavevectors that were calculated for these numbers, at the volume that it has at rest. The electrons are smeared by 0.25 eV, which can hide an instability that comes from states near the Fermi level. But in the learned potential PET-OMat, which relaxes the structure in place of DFT, the crystal has an imaginary mode of 14i cm⁻¹ at rest or under a slight strain. None of the distortions that DFT tried, which a separate search in learned potentials chose and which were frozen in with nothing relaxed, lowers its energy by as much as 0.3 meV per atom. If it has a very soft mode after all, so few wavevectors miss what that adds.", "A separate calculation of its harmonic spectrum, by frozen waves, found no imaginary mode at its own wavevectors."]}, "run_times": {"this_property": ["The learned potential PET-OMat, relaxation, and quasi-harmonic phonons in supercells (9-atom unit cell): 91 s on 4 vCPUs (Intel Xeon).", "The learned potential PET-OMat, search for soft phonons and shears in small supercells, with nothing relaxed (18-atom unit cell, 4 irreducible q-points): 28 s on 4 vCPUs (Intel Xeon).", "The learned potential PET-MAD, search for soft phonons and shears in small supercells, with nothing relaxed (18-atom unit cell, 4 irreducible q-points): 41 s on 4 vCPUs (Intel Xeon).", "r²SCAN single point (36 atoms, 90 k-points, spin-polarised): 4.8 min on 4 vCPUs (Intel Xeon Platinum 8488C).", "r²SCAN single point, 138 runs (spin-polarised): from 38 s (18 atoms, 448 k-points) to 19 min (108 atoms, 20 k-points) on 16 vCPUs, summing to 11 h.", "Together these used 182 vCPU-hours."]}}